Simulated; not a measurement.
{"material": "amorphous In₇₀Si₃₀ oxide", "family": "amorphous oxide semiconductors", "design": {"base": "In", "second": "Si", "second_percent": 30, "third": null, "third_percent": 0, "fourth": null, "fourth_percent": 0}, "nominal_atomic_percent": {"In": 26.42, "O": 62.26, "Si": 11.32}, "method": "The learned potential PET-MAD-S 1.6 cooled 6 melts of about 98 atoms (starting temperature 3400 to 4000 K) at 74 to 87 K/ps, with its pressure corrected to DFT's, to 45% of their starting temperature, and then to 300 K in a few ps. r²SCAN+rVV10 then relaxed each glass's atoms and volume at 0 K. Springs kept the hot anions from pairing. So fast a quench leaves more disorder than a real glass has, and the composition may really crystallise or unmix. VASP then calculated the cells in r²SCAN+rVV10 at one k-point, without spin. A cell counts as relaxed if no force is over 0.15 eV/Å. A learned potential proposes how the ions follow a strain or a field, and directions in which it slides are pinned. That can leave one cell's modulus a fifth too high. The moduli are Voigt's averages, an upper bound. Neighbours are counted within 1.32 times the cation's usual distance to its three nearest anions, and their means are over the cations. The mean bond length averages each kind of bond's median. The formation energy is from the elements' crystals and molecules, whose runs had their own cutoff and k-meshes, with no correction. The electrons' responses are plain r²SCAN's. ε∞ is from our DFT code, by perturbation theory on a 3×3×3 mesh, with the cells as VASP had relaxed them. The ions' part of κ is VASP's, with Born charges from a finite field at one k-point. The spectrum is VASP's, of independent electrons on a 3×3×3 mesh, with the empty bands raised by HSE06's shift. Tauc's line is fitted where α is 30,000 to 200,000 per cm, and no gap is given where it ends well below the cells' lowest transitions. The index is at 633 nm, from our DFT code's ε∞, with that spectrum's dispersion.", "check_against_measurements": {"summary": "Against measurements on dense films and bulk glasses of oxides and oxynitrides, this method's mean error, and its root-mean-square error in a change, were: density 1% low and 5% (45 cases); Young's modulus 18% low and 21% (29 cases); index 1% high and 3% (34 cases); dielectric constant κ 3% low and 37% (76 cases); Tauc gap 13% low and 23% (31 cases, and 1 with no value). Over amorphous materials of all sorts, they were 1% high and 2% for 50 bond lengths, and 1% high and 13% for 53 coordination numbers. No formation energy or thermal conductivity was compared. Those cases had ε∞ from VASP's finite field at one k-point, so the index and κ with our DFT code's ε∞ haven't been compared with measurements.", "properties": {"density": {"bar": "met", "least_change_taken_as_resolved": "12%"}, "Young's modulus": {"bar": "missed, with an error in a change of 21% (23% among films), against a bar of 11% and 64% for predicting no change", "least_change_taken_as_resolved": "26%"}, "refractive index": {"bar": "missed, with an error in a change of 4.1% among films, against a bar of 3.5% and 19% for predicting no change", "least_change_taken_as_resolved": "7%"}, "dielectric constant κ": {"bar": "missed, with an error in a change of 37% (45% among films), against a bar of 15% and 90% for predicting no change", "least_change_taken_as_resolved": "57%"}, "mean bond length": {"bar": "missed, with an error in a change of 2.7% among films, against a bar of 2% and 22% for predicting no change", "least_change_taken_as_resolved": "4%"}, "mean coordination number": {"bar": "missed, with an error in a change of 13% (15% among films), against a bar of 10% and 69% for predicting no change", "least_change_taken_as_resolved": "17%"}}}, "density_g_per_cm3": {"mean": 5.508, "standard_error": 0.063, "cells": 6}, "youngs_modulus_gpa": {"mean": 92.791, "standard_error": 2.231, "cells": 6}, "refractive_index": {"mean": 1.932, "standard_error": 0.016, "cells": 4}, "static_dielectric_constant": {"mean": 11.73, "standard_error": 0.442, "cells": 4}, "mean_coordination": {"mean": 5.112, "standard_error": 0.058, "cells": 6}, "mean_bond_length_angstrom": {"mean": 2.031, "standard_error": 0.01, "cells": 6}, "formation_energy_ev_per_atom": {"mean": -2.172, "standard_error": 0.006, "cells": 6}, "reuss_lower_bound_on_youngs_modulus_gpa": 78.426, "neighbours": {"In": {"O": {"number": 5.59, "median_distance_angstrom": 2.153}}, "O": {"In": {"number": 2.37, "median_distance_angstrom": 2.153}, "Si": {"number": 0.728, "median_distance_angstrom": 1.634}}, "Si": {"O": {"number": 4.0, "median_distance_angstrom": 1.634}}}, "notes_on_the_results": {"remarks": ["HSE06's highest filled and lowest empty levels at Γ, which may be a defect's, lie 3.01, 2.59, 2.80, 2.85 eV apart in the cells. It puts the six levels on each side of the gap 1.14 eV further apart, on average, than r²SCAN does.", "No Tauc gap is given, since the fitted line ends below the cells' lowest transitions.", "The cells' own indices are 1.897, 1.972, 1.918, 1.941, and those cells' mean density is 5.482 g/cm³."]}, "run_times": ["melt and quench on the learned potential PET-MAD-S 1.6, 6 runs (98 to 101 atoms): 1,831 to 4,957 s each on 16 vCPUs (AMD EPYC, Intel Xeon).", "r²SCAN response to a field in our DFT code, 4 runs (98 atoms): 26 to 28 s each on one H100."]}